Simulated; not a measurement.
{"formula": "Ti2PtGa", "space_group": "P4/mmm", "property": "relaxed structure and formation energy", "method": {"name": "r²SCAN", "program": "dft", "known_error": "On alloys and other crystals with few anions or none in our tests, it missed measured formation enthalpies by 0.05 eV per atom and volumes by 1.5% on average. Its competing phases and elements may have used any of our builds. Put on one zero, their energies agreed within 0.13 meV per atom in nine of ten, but about one magnetic run in fifty ended in another state."}, "notes": ["A learned potential took the relaxation's first steps, and DFT finished it. No distortion of lower symmetry was looked for, except any that an order of spins or orbitals brings, so the crystal may be unstable against one.", "The values with spin–orbit coupling rest on a further run, with no atom moved and the spins started along c. All the others leave it out.", "The hull is built from a list of measured and predicted phases of these elements, in the same method. Most of those were relaxed by a learned potential and then loosely by DFT, which in a few left the potential's cell as it was.", "In our tests the cohesive energies of 22 transition metals missed by 0.4 eV per atom on average, and a compound carries its elements' errors in proportion.", "The states at the Fermi level are averaged over about 0.1 eV.", "The formation energy is relative to ω-Ti (lower in r²SCAN than its usual form), fcc Pt and α-Ga.", "Our list of phases has no other structure of this formula, so none was compared.", "r²SCAN can give a metal moments that are too large, or that the real one lacks, and can choose the wrong order."], "values": {"formation_energy_eV_per_atom": -0.772, "energy_above_hull_meV_per_atom": 10, "cohesive_energy_eV_per_atom": 5.24, "band_gap_eV": 0.0, "states_at_fermi_level_per_eV_per_atom": 0.6, "unenhanced_sommerfeld_coefficient_mJ_per_K2_per_mol_of_atoms": 1.42, "density_g_per_cm3": 9.64, "volume_Å3_per_atom": 15.53, "magnetic_order": "antiferromagnetic", "kind_of_order_is_decided_in_this_method": true, "net_moment_μB_per_formula_unit": 0.0, "formation_energy_with_spin_orbit_eV_per_atom": -0.771, "band_gap_with_spin_orbit_eV": 0.0, "states_at_fermi_level_with_spin_orbit_per_eV_per_atom": 0.59, "dimensions_of_bonding": 3, "is_polar": false, "nearest_neighbours_Å": {"Pt–Ga": 2.8, "Ti–Ti": 2.8}, "neighbours": {"Ti": "4 Ti at 2.80 Å, 4 Pt at 2.80 Å and 4 Ga at 2.80 Å [cuboctahedron]", "Pt": "4 Ga at 2.80 Å and 8 Ti at 2.80 Å [cuboctahedron]", "Ga": "4 Pt at 2.80 Å and 8 Ti at 2.80 Å [cuboctahedron]"}, "shortest_distances_of_other_pairs_Å": {"Pt–Pt": 3.96, "Ga–Ga": 3.96}, "lowest_mixture_of_other_formulas": [{"formula": "TiPtGa", "space_group": "P-62c", "share_of_atoms": 0.429, "formation_energy_eV_per_atom": -0.909, "structure_is_by_analogy": true}, {"formula": "Ti5Ga3", "space_group": "I4/mcm", "share_of_atoms": 0.286, "formation_energy_eV_per_atom": -0.507, "structure_is_from": "the Materials Project"}, {"formula": "Ti5Pt3", "space_group": "P-4m2", "share_of_atoms": 0.286, "formation_energy_eV_per_atom": -0.866, "structure_is_by_analogy": true}], "energy_above_that_mixture_meV_per_atom": 10}, "structure": {"cell": {"a": 3.957, "c": 3.966}, "sites": [["Ti", "2e", 0, 0.5, 0.5], ["Pt", "1a", 0, 0, 0], ["Ga", "1c", 0.5, 0.5, 0]], "relaxed_in": "r²SCAN", "before_relaxation": {"source": "a calculated one from the Alexandria database", "space_group": "P4/mmm", "cell": {"a": 3.947, "c": 4.01}, "sites": [["Ti", "2e", 0, 0.5, 0.5], ["Pt", "1a", 0, 0, 0], ["Ga", "1c", 0.5, 0.5, 0]]}}, "notes_on_the_results": {"notes": ["The relaxed crystal is itself among the listed phases, one from Alexandria."]}, "run_times": {"relaxation_and_ground_state": ["The learned potential PET-MAD, first guess at the structure, which DFT may not use (4 atoms): 12 s on 4 vCPUs (Intel Xeon).", "r²SCAN single point, 14 runs: from 5 s (4 atoms, 490 k-points, light settings) to 21 s (16 atoms, 160 k-points, spin-polarised, light settings) on 4 vCPUs (AMD EPYC), summing to 2.5 min.", "r²SCAN single point, 6 runs (spin-polarised): from 8 s (16 atoms, 196 k-points, light settings) to 62 s (16 atoms, 864 k-points) on 16 vCPUs (AMD EPYC), summing to 2.6 min.", "r²SCAN relaxation (4 atoms, 588 k-points, spin-polarised, 5 steps): 16 s on 4 vCPUs (AMD EPYC).", "r²SCAN relaxation, 6 runs (spin-polarised): from 17 s (4 atoms, 3,380 k-points, 6 steps) to 1.8 min (16 atoms, 864 k-points, 6 steps) on 16 vCPUs (AMD EPYC), summing to 3.7 min.", "r²SCAN single point, 2 runs (spin-polarised, light settings): 24 s (8 atoms, 294 k-points) and 44 s (4 atoms, 490 k-points) on 4 vCPUs (AMD EPYC).", "r²SCAN single point with band energies (8 atoms, 1,728 k-points, bands at 178 k-points, spin-polarised): 23 s on 16 vCPUs (AMD EPYC).", "r²SCAN single point with density of states (8 atoms, 144 k-points, 1,152-point k-mesh for the density of states, spin-polarised): 13 s on 16 vCPUs (AMD EPYC).", "r²SCAN+SOC single point with density of states (8 atoms, 144 k-points, 1,152-point k-mesh for the density of states): 27 s on 16 vCPUs (AMD EPYC).", "Together these used 2.2 vCPU-hours."]}}